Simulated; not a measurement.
{"formula": "MgV2O6", "space_group": "C2/c", "property": "surface energy and band edges", "of": {"face": "(1 0 0)", "termination": "O, with O at 0.09 Å, V at 0.61 Å and O at 2.28 Å beneath it as cut"}, "method": {"name": "r²SCAN on a slab, with HSE06 for the band edges that are marked so", "program": "dft", "known_error": "In our tests on ten faces, ionisation energies were on average 0.4 eV off in HSE06 and 0.8 in r²SCAN, and up to 1.1 and 1.7 too low (MgO), and seven faces' affinities 0.3 and 0.4 eV off on average, and up to 0.9 and 1.2; the surface energy is untested."}, "notes": ["The band edges are the crystal's own, and leave out the face's states in the gap.", "The cut isn't flat, but goes round some atoms.", "The cut breaks 7.7 Mg–O (2.05 Å) bonds per nm², for the two new faces together.", "The slab is bare and stoichiometric. A learned potential (PET-OMat) chose its cut and starting positions, from which r²SCAN relaxed it, with its middle held. A reconstruction may have been missed.", "The remaining notes are on the crystal's structure and ground state.", "In our tests on thirteen oxides of pentavalent V, the gap in r²SCAN was from 13% narrower than the measured one to 30% wider, and more often wider."], "values": {"surface_energy_J_per_m2": 0.6, "ionisation_energy_eV": 9.7, "electron_affinity_eV": 6.46, "ionisation_energy_hse06_eV": 10.51, "electron_affinity_hse06_eV": 6.07, "gap_at_face_eV": 2.21, "filled_surface_states_above_valence_top_eV": 1.03, "tensile_surface_stress_averaged_over_directions_N_per_m": 0.1, "outer_atoms_move_out_from_slab_middle_A": {"O": 0.06}}, "structure": {"cell": {"a": 10.004, "b": 8.972, "c": 5.789, "beta": 110.86}, "sites": [["Mg", "4e", 0, 0.0859, 0.25], ["V", "8f", 0.2037, 0.4102, 0.2461], ["O", "8f", 0.117, 0.0781, 0.6381], ["O", "8f", 0.1387, 0.4915, 0.9492], ["O", "8f", 0.1484, 0.2371, 0.2272]], "relaxed_in": "r²SCAN", "starting_structure": "a guess, made by putting other elements into another crystal's structure, and relaxing or resizing it with learned potentials", "slab": {"atoms": 90, "thickness_A": 23.4, "surface_cell": {"a": 5.79, "b": 8.97, "gamma": 90.0}}}, "ground_state": {"method": "r²SCAN", "program": "dft", "energy_above_hull_meV_per_atom": 0, "magnetic_order": "none"}, "run_times": {"this_property": ["The learned potential PET-OMat, first guess at the structure, which DFT may not use (18 atoms): 9 s on 4 vCPUs (Intel Xeon).", "The learned potential PET-OMat, screening and relaxations of candidate slabs, 3 runs (at most 128 atoms): from 3.0 min (1 face) to 8.9 min (13 faces) on 16 vCPUs (AMD EPYC), summing to 15 min.", "r²SCAN relaxation in a fixed cell, 6 runs (cell with vacuum): from 23 s (54 atoms, 9 k-points, 6 steps) to 2.1 min (90 atoms, 9 k-points, 6 steps) on 16 vCPUs, summing to 5.7 min.", "r²SCAN single point, 8 runs (cell with vacuum): from 11 s (54 atoms, 4 k-points) to 77 s (90 atoms, 12 k-points) on 16 vCPUs, summing to 3.5 min.", "r²SCAN single point, 4 runs: from 16 s (18 atoms, 48 k-points) to 46 s (36 atoms, 6 k-points, cell with vacuum) on 4 vCPUs (Intel Xeon), summing to 94 s.", "r²SCAN single point with band energies, 3 runs (cell with vacuum): from 45 s (90 atoms, 9 k-points, bands at 20 k-points) to 2.3 min (90 atoms, 12 k-points, bands at 22 k-points) on 16 vCPUs, summing to 3.8 min.", "r²SCAN single point with band energies, 2 runs (18 atoms, bands at 1 k-point): 8 s (30 k-points) and 9 s (36 k-points) on 4 vCPUs (Intel Xeon).", "HSE06 single point with band energies (18 atoms, 30 k-points, bands at 3 k-points): 19 s on 16 vCPUs (Intel Xeon).", "HSE06 single point, 3 runs (cell with vacuum): from 44 s (36 atoms, 6 k-points) to 75 s (54 atoms, 4 k-points) on 16 vCPUs, summing to 2.8 min.", "Together these used 8.5 vCPU-hours.", "These runs were for 3 cuts of its faces together."]}}